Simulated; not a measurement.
{"formula": "RaIF", "space_group": "P4/nmm", "property": "relaxed structure and formation energy", "method": {"name": "r²SCAN+rVV10", "program": "our DFT code", "known_error": "On compounds with a large volume per atom in our tests, it missed measured formation enthalpies by 0.06 eV per atom and volumes by 1.7% on average."}, "notes": ["A learned potential took the relaxation's first steps, and DFT finished it. No distortion of lower symmetry was looked for, except any that an order of spins or orbitals brings, so the crystal may be unstable against one.", "The values with spin–orbit coupling rest on a further run, with no atom moved. All the others leave it out. In our tests on six compounds, our DFT code and VASP differed by 0.01 eV per atom on average in the coupling's effect on the formation energy.", "The hull is built from a list of measured and predicted phases of these elements, in the same method. Most of those were relaxed by a learned potential and then loosely by DFT, which in a few left the potential's cell as it was.", "The formation energy is relative to bcc Ra, solid I₂ and F₂ molecules.", "Our list of phases has no other structure of this formula, so none was compared.", "Nearly all the compounds of Ra from which the hull is built are copies of like elements' compounds, so a missing competing phase is likelier than usual.", "Radium has no stable isotope, so this crystal is radioactive.", "The gap of a halide in r²SCAN+rVV10 is typically 25 to 35% too narrow, by our tests.", "With spin–orbit coupling a gap in r²SCAN+rVV10 is usually too narrow, so it needn't be nearer the real one than the gap without."], "values": {"formation_energy_eV_per_atom": -3.173, "energy_above_hull_meV_per_atom": 0, "cohesive_energy_eV_per_atom": 4.51, "band_gap_eV": 4.61, "gap_is_direct": true, "least_direct_gap_eV": 4.61, "density_g_per_cm3": 6.75, "volume_Å3_per_atom": 30.52, "magnetic_order": "none", "formation_energy_with_spin_orbit_eV_per_atom": -3.162, "band_gap_with_spin_orbit_eV": 4.25, "least_direct_gap_with_spin_orbit_eV": 4.25, "dimensions_of_bonding": 3, "is_polar": false, "nearest_neighbours_Å": {"Ra–F": 2.76, "I–F": 3.65}, "neighbours": {"Ra": "4 F at 2.76 Å and 5 I (4 at 3.67 and 1 at 3.81 Å) [1 more I at 4.10 Å]", "I": "4 F at 3.65 Å and 5 Ra (4 at 3.67 and 1 at 3.81 Å)", "F": "4 Ra at 2.76 Å"}, "lowest_mixture_of_other_formulas": [{"formula": "Ra7I2F12", "space_group": "P-6", "share_of_atoms": 0.583, "formation_energy_eV_per_atom": -3.836, "structure_is_by_analogy": true}, {"formula": "RaI2", "space_group": "Pnma", "share_of_atoms": 0.417, "formation_energy_eV_per_atom": -2.064, "structure_is_by_analogy": true}], "energy_above_that_mixture_meV_per_atom": -75}, "structure": {"origin_choice": 2, "cell": {"a": 4.811, "c": 7.912}, "sites": [["Ra", "2c", 0.25, 0.25, 0.1717], ["I", "2c", 0.25, 0.25, 0.6535], ["F", "2a", 0.75, 0.25, 0]], "relaxed_in": "r²SCAN+rVV10", "before_relaxation": {"source": "a calculated one, made by putting other elements into a structure from the Materials Project or the Crystallography Open Database, with its cell estimated from like compounds, by learned potentials and a fit to DFT's volumes", "space_group": "P4/nmm", "origin_choice": 2, "cell": {"a": 4.866, "c": 8.259}, "sites": [["Ra", "2c", 0.25, 0.25, 0.1672], ["I", "2c", 0.25, 0.25, 0.6516], ["F", "2a", 0.75, 0.25, 0]]}}, "notes_on_the_results": {"notes": ["Through its 5 I and 4 F, Ra shares faces with 4 Ra, edges with 8 Ra, and corners with 4 Ra.", "The relaxed crystal is itself among the listed phases, one built by analogy with a form of BaIF.", "No moments survive from a start with parallel spins.", "The band gap is direct, at Γ."]}, "run_times": {"relaxation_and_ground_state": ["Our DFT code, r²SCAN+rVV10 single point, 3 runs (6 atoms): from 13 s (36 k-points) to 27 s (75 k-points, spin-polarised) on 4 vCPUs (Intel Xeon), summing to 64 s.", "Our DFT code, r²SCAN+rVV10 relaxation (6 atoms, 75 k-points, 7 steps): 94 s on 4 vCPUs (Intel Xeon).", "Our DFT code, r²SCAN+rVV10 single point with band energies, 3 runs (6 atoms, 75 k-points): from 18 s (bands at 12 k-points) to 28 s (bands at 5 k-points) on 4 vCPUs (Intel Xeon), summing to 70 s.", "Our DFT code, r²SCAN+rVV10+SOC single point with band energies (6 atoms, 36 k-points, bands at 10 k-points): 76 s on 4 vCPUs (Intel Xeon).", "Our DFT code, r²SCAN+rVV10+SOC single point with band energies (6 atoms, 36 k-points, with a search for the band edges over many further k-points): 63 s on 16 vCPUs (Intel Xeon).", "Together these used 37 vCPU-minutes."]}}